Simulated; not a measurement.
{"formula": "RbSeO2Cl", "space_group": "P2_1/m", "property": "electric field gradients and quadrupole couplings", "method": {"name": "r²SCAN", "program": "dft", "known_error": "In our tests on 74 crystals, 83 quadrupole couplings of various elements lay typically 10% from the measured ones, and within 25% four times in five, though small ones can be far off."}, "notes": ["The gradients are for atoms at rest. Vzz is the tensor's principal value of largest size. A coupling is the size of eQVzz/h, for the isotope's tabulated quadrupole moment Q (Stone, IAEA, INDC(NDS)-0833, 2021).", "The remaining notes are on the crystal's structure and ground state.", "The gap in r²SCAN is typically 20 to 30% too narrow, by our tests."], "caution": "Some of these results are doubtful; see the notes after them.", "structure": {"cell": {"a": 5.248, "b": 5.949, "c": 7.841, "beta": 99.43}, "sites": [["Rb", "2e", 0.2047, 0.25, 0.3238], ["Se", "2e", 0.3135, 0.25, 0.8006], ["Cl", "2e", 0.8002, 0.25, 0.8989], ["O", "4f", 0.2857, 0.0285, 0.675]], "relaxed_in": "r²SCAN", "starting_structure": "a calculated one from the Open Quantum Materials Database"}, "values": {"sites": {"Rb": {"Vzz_1e21_V_per_m2": -1.38, "asymmetry": 0.04, "isotope": "87Rb", "quadrupole_coupling_size_MHz": 4.46, "highest_NQR_line_MHz": 2.23}, "Se": {"Vzz_1e21_V_per_m2": -33.8, "asymmetry": 0.69}, "Cl": {"Vzz_1e21_V_per_m2": 14.2, "asymmetry": 0.09, "Vzz_axis": "towards a neighbouring Se", "isotope": "35Cl", "quadrupole_coupling_size_MHz": 28.1, "highest_NQR_line_MHz": 14.1}, "O": {"Vzz_1e21_V_per_m2": 11.6, "asymmetry": 0.81, "isotope": "17O", "quadrupole_coupling_size_MHz": 7.2, "highest_NQR_line_MHz": 1.97}}}, "ground_state": {"method": "r²SCAN", "program": "dft", "energy_above_hull_meV_per_atom": 10, "magnetic_order": "none"}, "notes_on_the_results": {"notes": ["By Löwdin's projections, Cl's p orbital along the axis of Vzz holds 1.64 electrons, and the two across it 1.94 each on average. These counts move charge from anions to cations, so they compare only between sites with like neighbours, and to about 0.03 electron. In our tests such counts followed large changes of a gradient, but not always those of about 10%.", "Where the asymmetry is near 1, Vzz's sign and axis say little."]}, "run_times": {"this_property": ["r²SCAN single point with electric field gradients (10 atoms, 168 k-points): 20 s on 4 vCPUs (Intel Xeon).", "r²SCAN single point (10 atoms, 168 k-points): 30 s on 4 vCPUs (Intel Xeon).", "Together these used 3.3 vCPU-minutes."]}}